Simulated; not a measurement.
{"formula": "Co3Ge2", "space_group": "R-3m", "property": "vacancy", "of": {"defect": "Co vacancy", "charge": 0}, "method": {"name": "r²SCAN supercell, relaxed in a fixed cell", "program": "dft", "known_error": "In 25 pure metals the vacancy's energy was 0.3 eV from the measured one on average and up to 1.1 eV off; no alloy or metallic compound was checked, and of magnetic compounds only two oxides, whose O vacancies were 0.3 and 0.9 eV too high."}, "notes": ["It is in an antiferromagnetic supercell of 80 atoms that repeats every 9.9 Å.", "The remaining notes are on the crystal's structure and ground state.", "r²SCAN puts the magnetic metals Cr, Fe and Co too low in energy beside many of their compounds, so one that has been made can seem unstable, most of all where that element is among its competing phases.", "r²SCAN can give a metal moments that are too large, or that the real one lacks, and can choose the wrong order."], "caution": "Some of these results are doubtful; see the notes after them.", "structure": {"cell": {"a": 4.943, "c": 18.397}, "sites": [["Co", "18h", 0.1656, 0.8344, 0.4384], ["Ge", "6c", 0, 0, 0.1176], ["Ge", "6c", 0, 0, 0.3321]], "relaxed_in": "r²SCAN", "starting_structure": "a calculated one from the Open Quantum Materials Database"}, "values": {"formation_energy_with_its_atom_put_in_its_element_eV": 0.86, "the_same_with_no_atom_moved_eV": 1.03, "element_as": "ferromagnetic fcc Co (space group Fm-3m, lower in r²SCAN than its usual form)", "change_of_net_moment_muB": 0.6}, "ground_state": {"method": "r²SCAN", "program": "dft", "energy_above_hull_meV_per_atom": 59, "magnetic_order": "antiferromagnetic"}, "notes_on_the_results": {"notes": ["Relaxing moves the nearest atoms: 5 Ge by 0.01 to 0.15 Å inwards; 6 Co by 0.03 Å inwards on average.", "A learned potential (PET-OMat) gave DFT its first guess, and found no other low minimum by pushing the atoms around this vacancy.", "The crystal lies above a mixture that has elemental Co, so Co's chemical potential in it may be above the element's, which would raise the energy by as much.", "The remaining notes are on the crystal's structure and ground state.", "Learned potentials relaxed some other structures of this formula and put them higher, and DFT didn't calculate them, so one may still be lower."]}, "run_times": {"this_property": ["The learned potential PET-OMat, relaxations of a supercell with a vacancy (79 atoms, 1 defect position): 34 s on 16 vCPUs (AMD EPYC).", "r²SCAN relaxation in a fixed cell, 2 runs (25 k-points, spin-polarised): 12 min (80 atoms, 4 steps) and 16 min (79 atoms, 7 steps) on 16 vCPUs (Intel Xeon).", "r²SCAN single point, 3 runs (spin-polarised): from 91 s (20 atoms, 784 k-points) to 28 min (79 atoms, 196 k-points) on 16 vCPUs (Intel Xeon), summing to 34 min.", "r²SCAN single point (20 atoms, 100 k-points, spin-polarised): 39 s on 4 vCPUs (Intel Xeon).", "Together these used 17 vCPU-hours.", "Its runs, timed or not, include those on the perfect crystal, but not any shared ones behind its element's energy."]}}